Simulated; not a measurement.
{"formula": "BiInO4", "space_group": "P2/c", "property": "elastic stiffness", "method": {"name": "r²SCAN, from the stresses under strains of about 1% with the atoms relaxed, at 0 K", "program": "dft", "known_error": "In our tests of r²SCAN on semiconductors and insulators without moments, the bulk modulus was typically 6% from the measured one (167 crystals), and the shear modulus 4%, mostly too high (57)."}, "notes": ["The constants are the independent ones, in Voigt's notation, with x along a and y in the plane of a and b.", "The first three moduli are a polycrystal's, as Hill's means of Reuss's and Voigt's bounds, and they give the sound speeds and the Debye temperature. The hydrostatic bulk modulus is a single crystal's, in the limit of zero pressure. The minimum conductivity is Cahill's estimate of what vibrations alone would carry in the same solid fully disordered, at high temperature, and isn't the crystal's.", "An elastically stable crystal can still have unstable vibrations.", "The values leave out spin–orbit coupling.", "The remaining notes are on the crystal's structure and ground state.", "The gap of an oxide of Zn, Cd, In or tetravalent Sn in r²SCAN is often half the real one."], "values": {"bulk_modulus_GPa": 146, "shear_modulus_GPa": 59.2, "young_modulus_GPa": 156, "poisson_ratio": 0.32, "elastically_stable": true, "elastic_constants_GPa": {"C11": 215, "C12": 125, "C13": 129, "C22": 199, "C23": 83.1, "C33": 241, "C44": 51.1, "C55": 69.7, "C66": 82.6, "C15": 3.9, "C25": -1.2, "C35": 13.2, "C46": -1.9}, "density_g_per_cm3": 8.22, "hydrostatic_bulk_modulus_GPa": 145, "bulk_modulus_bounds_GPa": [145, 148], "shear_modulus_bounds_GPa": [56.5, 61.9], "universal_anisotropy_index": 0.5, "bulk_over_shear_modulus": 2.47, "young_moduli_along_x_y_z_GPa": [108, 125, 161], "linear_compressibilities_along_x_y_z_per_TPa": [1.42, 3.17, 2.32], "longitudinal_sound_speed_km_per_s": 5.24, "transverse_sound_speed_km_per_s": 2.68, "mean_sound_speed_km_per_s": 3.01, "debye_temperature_K": 380, "minimum_lattice_thermal_conductivity_W_per_m_K": 1.1}, "structure": {"cell": {"a": 4.947, "b": 5.876, "c": 5.395, "beta": 91.66}, "sites": [["Bi", "2e", 0, 0.1746, 0.25], ["In", "2f", 0.5, 0.6725, 0.25], ["O", "4g", 0.2277, 0.0991, 0.9301], ["O", "4g", 0.2663, 0.3965, 0.4183]], "relaxed_in": "r²SCAN", "starting_structure": "a calculated one from the Open Quantum Materials Database"}, "ground_state": {"method": "r²SCAN", "program": "dft", "energy_above_hull_meV_per_atom": 28, "magnetic_order": "none"}, "run_times": {"this_property": ["r²SCAN relaxation in a fixed cell for the elastic constants, 8 runs (12 atoms, 2,184 k-points): from 2.7 min (6 steps) to 5.5 min (5 steps) on 16 vCPUs (AMD EPYC), summing to 33 min."]}}